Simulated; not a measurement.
{"series": "addition to dangling bonds, as the face changes (reaction: SiH₂(g) → SiH₂*; crystal: diamond; cover of the other sites: H)", "what_changes": "the face", "about": "These values are gathered from the members' own records, and the series may have further members that aren't given here. A pair of members is compared in the methods that have both. The methods disagree on it if two put it in opposite orders, each by more than any stated margin, and it's otherwise too close to tell if one is within that margin. Signs are counted likewise. A percentage is null where the mean size is within the margin. Agreement between methods doesn't show that they're right.", "quantities": [{"quantity": "the largest rise on the whole way from the reactants to the products, any desorption included, in eV", "methods_and_checks": [{"for": ["(001)-2×1, at the two atoms of one dimer (bare C and bare C)"], "about": "Plane-wave PAW DFT on slabs in the DFT code, with no zero-point terms. A learned potential proposed the structures, r²SCAN+rVV10 converged them, and any other method is a single point on those. This sort of step missed our check against measurements. Against the measured activation energy of acetylene's sticking on Si(001), with zero-point terms added and the lowest of our mechanisms, r²SCAN+rVV10 was 0.50 eV too low (311% of its size). On the same structures the error was 0.48 eV (302%) in HSE06-D3(BJ), 0.41 eV (255%) in rev-vdW-DF2, 0.01 eV (6%) in RPBE. An apparent activation energy of sticking is only a rough measure of the saddle's energy from the gas. RPBE has no dispersion term, so can put a state that dispersion binds, as it does a large adsorbed molecule, far too high. The methods' agreement is therefore also counted without it. A value “on a cluster” is a hybrid's on the slab, corrected to the named method on a cluster that is cut from it, and so isn't independent of that hybrid's."}, {"for": ["(110), at two bonded surface atoms (bare C and bare C)", "(111), at two neighbouring top atoms (bare C and bare C)"], "about": "Plane-wave PAW DFT on slabs in the DFT code, with no zero-point terms. A learned potential proposed the structures, r²SCAN+rVV10 converged them, and any other method is a single point on those. This sort of step missed our check against measurements. Against the measured activation energy of acetylene's sticking on Si(001), with zero-point terms added and the lowest of our mechanisms, r²SCAN+rVV10 was 0.50 eV too low (311% of its size). On the same structures the error was 0.48 eV (302%) in HSE06-D3(BJ), 0.41 eV (255%) in rev-vdW-DF2, 0.01 eV (6%) in RPBE. An apparent activation energy of sticking is only a rough measure of the saddle's energy from the gas. RPBE has no dispersion term, so can put a state that dispersion binds, as it does a large adsorbed molecule, far too high. The methods' agreement is therefore also counted without it."}], "members": [{"member": "(001)-2×1, at the two atoms of one dimer (bare C and bare C)", "note": "No saddle was found. Its own record lists a doubt.", "r²SCAN+rVV10": 0.0}, {"member": "(110), at two bonded surface atoms (bare C and bare C)", "note": "A path with no barrier was found. The rise from the adsorbed complex is unknown."}, {"member": "(111), at two neighbouring top atoms (bare C and bare C)", "note": "Its own record lists a doubt. Its barrier counts from a state that already has one of the new bonds, so its saddle is only the later part's.", "r²SCAN+rVV10": 0.09, "HSE06-D3(BJ)": 0.11, "rev-vdW-DF2": 0.0, "RPBE": 0.04, "ωB97M-V": 0.11}]}, {"quantity": "the reaction energy, in eV", "methods_and_checks": [{"for": ["(001)-2×1, at the two atoms of one dimer (bare C and bare C)"], "about": "Plane-wave PAW DFT on slabs in the DFT code, with no zero-point terms. A learned potential proposed the structures, r²SCAN+rVV10 converged them, and any other method is a single point on those. This sort of step missed our check against measurements. Against the measured activation energy of acetylene's sticking on Si(001), with zero-point terms added and the lowest of our mechanisms, r²SCAN+rVV10 was 0.50 eV too low (311% of its size). On the same structures the error was 0.48 eV (302%) in HSE06-D3(BJ), 0.41 eV (255%) in rev-vdW-DF2, 0.01 eV (6%) in RPBE. An apparent activation energy of sticking is only a rough measure of the saddle's energy from the gas. RPBE has no dispersion term, so can put a state that dispersion binds, as it does a large adsorbed molecule, far too high. The methods' agreement is therefore also counted without it. A value “on a cluster” is a hybrid's on the slab, corrected to the named method on a cluster that is cut from it, and so isn't independent of that hybrid's."}, {"for": ["(110), at two bonded surface atoms (bare C and bare C)", "(111), at two neighbouring top atoms (bare C and bare C)"], "about": "Plane-wave PAW DFT on slabs in the DFT code, with no zero-point terms. A learned potential proposed the structures, r²SCAN+rVV10 converged them, and any other method is a single point on those. This sort of step missed our check against measurements. Against the measured activation energy of acetylene's sticking on Si(001), with zero-point terms added and the lowest of our mechanisms, r²SCAN+rVV10 was 0.50 eV too low (311% of its size). On the same structures the error was 0.48 eV (302%) in HSE06-D3(BJ), 0.41 eV (255%) in rev-vdW-DF2, 0.01 eV (6%) in RPBE. An apparent activation energy of sticking is only a rough measure of the saddle's energy from the gas. RPBE has no dispersion term, so can put a state that dispersion binds, as it does a large adsorbed molecule, far too high. The methods' agreement is therefore also counted without it."}], "members": [{"member": "(001)-2×1, at the two atoms of one dimer (bare C and bare C)", "note": "Its own record lists a doubt.", "r²SCAN+rVV10": -4.2, "CCSD(T) on a cluster": -3.92, "HSE06-D3(BJ)": -4.24, "rev-vdW-DF2": -3.81, "RPBE": -3.19, "ωB97M-V": -4.04}, {"member": "(110), at two bonded surface atoms (bare C and bare C)", "note": "Its own record lists a doubt.", "r²SCAN+rVV10": -3.27, "HSE06-D3(BJ)": -3.46, "rev-vdW-DF2": -3.02, "RPBE": -2.4, "ωB97M-V": -3.36}, {"member": "(111), at two neighbouring top atoms (bare C and bare C)", "note": "Its own record lists a doubt. Its barrier counts from a state that already has one of the new bonds, so its saddle is only the later part's.", "r²SCAN+rVV10": -4.14, "HSE06-D3(BJ)": -4.42, "rev-vdW-DF2": -4.2, "RPBE": -3.46, "ωB97M-V": -4.45}], "agreement": {"margin": 0.03, "all methods but CCSD(T) on a cluster and RPBE": {"on_each_member's_sign": {"agree": 3, "disagree": 0}, "on_each_pair's_order": {"agree": 2, "disagree": 1}}, "all methods": {"on_each_member's_sign": {"agree": 3, "disagree": 0}, "on_each_pair's_order": {"agree": 2, "disagree": 1}}, "HSE06-D3(BJ) against r²SCAN+rVV10": {"on_each_member's_sign": {"agree": 3, "disagree": 0}, "on_each_pair's_order": {"agree": 2, "disagree": 1}, "mean_difference": -0.17, "mean_absolute_difference_as_percent_of_the_mean_size": 4.4, "mean_absolute_difference_in_changes_between_members_as_percent_of_their_mean_size": 25.8}, "rev-vdW-DF2 against r²SCAN+rVV10": {"on_each_member's_sign": {"agree": 3, "disagree": 0}, "on_each_pair's_order": {"agree": 2, "disagree": 1}, "mean_difference": 0.193, "mean_absolute_difference_as_percent_of_the_mean_size": 6.0, "mean_absolute_difference_in_changes_between_members_as_percent_of_their_mean_size": 48.4}, "ωB97M-V against r²SCAN+rVV10": {"on_each_member's_sign": {"agree": 3, "disagree": 0}, "on_each_pair's_order": {"agree": 2, "disagree": 1}, "mean_difference": -0.08, "mean_absolute_difference_as_percent_of_the_mean_size": 4.8, "mean_absolute_difference_in_changes_between_members_as_percent_of_their_mean_size": 50.5}, "RPBE against r²SCAN+rVV10": {"on_each_member's_sign": {"agree": 3, "disagree": 0}, "on_each_pair's_order": {"agree": 2, "disagree": 1}, "mean_difference": 0.853, "mean_absolute_difference_as_percent_of_the_mean_size": 22.0, "mean_absolute_difference_in_changes_between_members_as_percent_of_their_mean_size": 35.5}}}]}